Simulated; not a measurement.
{"material": "amorphous Al₉₅La₅ oxide", "nominal_atomic_percent": {"Al": 38.0, "La": 2.0, "O": 60.0}, "how_its_cells_were_made": "The learned potential PET-MAD-S 1.6 cooled 6 melts of about 100 atoms (starting temperature 3100 to 3600 K) at 68 to 80 K/ps, with its pressure corrected to DFT's, to 45% of their starting temperature, and then to 300 K in a few ps. VASP, in r²SCAN+rVV10 without spin, then relaxed each glass's atoms and volume at 0 K. Springs kept the hot anions from pairing. So fast a quench leaves more disorder than a real glass has, and the composition may really crystallise or unmix.", "cell": "Number 3 of 6. One cell's values scatter about the glass's.", "atoms_in_the_cell": {"Al": 38, "La": 2, "O": 60}, "structure": {"method": "A learned potential's quench, last relaxed in r²SCAN+rVV10 by our DFT code.", "cubic_cell_side_angstrom": 10.255, "positions_angstrom": {"Al": [[3.21, 4.16, 6.22], [4.81, 0.1, 2.63], [1.12, 1.46, 6.15], [0.76, 7.68, 7.03], [9.93, 2.13, 3.92], [6.85, 8.03, 3.68], [8.18, 3.4, 5.73], [2.41, 3.35, 3.51], [9.17, 4.36, 9.3], [4.29, 10.02, 10.21], [6.69, 2.69, 3.32], [3.38, 7.41, 1.75], [9.17, 2.0, 7.9], [6.48, 10.22, 8.21], [9.23, 7.49, 2.85], [5.99, 5.43, 1.71], [0.84, 5.44, 1.4], [8.05, 0.18, 2.59], [2.45, 8.83, 4.73], [2.31, 6.45, 9.66], [0.2, 9.09, 1.1], [8.24, 5.13, 3.69], [1.43, 0.37, 9.31], [4.22, 2.72, 0.78], [9.3, 9.44, 8.36], [8.32, 6.8, 10.14], [5.44, 7.37, 9.59], [3.95, 1.7, 7.82], [4.86, 9.5, 5.71], [1.97, 3.46, 8.97], [0.79, 4.9, 7.05], [1.32, 6.07, 4.19], [9.94, 9.32, 4.76], [8.93, 1.9, 0.99], [1.49, 1.71, 1.36], [4.33, 6.62, 4.25], [4.95, 2.3, 5.25], [3.72, 6.97, 7.12]], "La": [[7.64, 7.1, 6.8], [6.04, 3.86, 8.65]], "O": [[5.6, 9.12, 9.41], [1.77, 4.83, 10.2], [8.82, 3.45, 3.95], [9.09, 0.13, 1.14], [6.75, 4.39, 2.91], [1.64, 7.1, 1.04], [1.84, 4.91, 2.83], [5.25, 6.66, 7.98], [3.97, 9.66, 4.07], [1.37, 2.2, 4.34], [0.39, 0.82, 7.85], [1.1, 7.54, 5.29], [1.27, 10.08, 5.31], [4.38, 0.9, 6.19], [0.4, 9.13, 9.46], [0.02, 2.34, 2.09], [9.68, 2.21, 6.0], [7.54, 6.64, 2.85], [2.86, 2.62, 1.94], [9.09, 0.53, 3.99], [5.23, 1.65, 3.5], [4.69, 6.31, 2.55], [0.26, 8.75, 3.01], [1.26, 2.08, 9.92], [3.66, 2.9, 9.34], [7.56, 1.81, 2.1], [7.94, 3.22, 7.46], [8.16, 0.51, 8.3], [1.43, 4.77, 5.43], [3.84, 5.84, 5.74], [9.17, 7.8, 1.12], [9.95, 5.95, 3.29], [3.73, 3.49, 4.61], [6.7, 2.66, 5.11], [4.69, 3.31, 6.86], [6.32, 9.33, 6.7], [8.0, 5.21, 5.46], [5.59, 1.42, 8.55], [2.48, 4.86, 7.78], [8.69, 2.73, 9.78], [0.19, 3.71, 8.21], [1.6, 0.01, 1.02], [4.07, 9.03, 1.48], [4.78, 1.07, 1.02], [3.16, 0.24, 8.9], [8.19, 8.11, 8.87], [3.51, 8.45, 6.18], [2.21, 7.36, 8.1], [9.52, 5.33, 0.51], [10.09, 6.27, 7.41], [2.77, 7.33, 3.59], [5.34, 4.05, 0.78], [3.9, 6.87, 0.02], [6.57, 6.58, 0.44], [6.55, 9.53, 2.8], [9.66, 8.82, 6.71], [5.65, 7.64, 4.82], [2.33, 2.43, 7.08], [7.92, 5.49, 8.84], [8.47, 8.27, 4.4]]}}, "density": {"method": "The volume that VASP's r²SCAN+rVV10 gave after the learned potential's quench.", "known_error": "It was 4% from the measured density (root mean square) in 45 oxide glasses and dense films.", "g_per_cm3": 3.48}, "thermal_conductivity": {"method": "Calculated by the harmonic theory of Allen and Feldman, in r²SCAN+rVV10 without spin, by our plane-wave PAW DFT code. That relaxed the cell's atoms again at its volume, to 0.003 eV/Å, and found its force constants by perturbation theory, at 500 eV and Γ. They were interpolated to 4×4×4 wavevectors, with the long-ranged forces of the Born charges. A mode's diffusivity sums its couplings to the others by the heat flux, and we gave that sum's delta function a Gaussian's standard deviation of 1.5 meV, which is four spacings of the lower half of the modes. The modes have Bose–Einstein statistics, and the structure is frozen at every temperature. Anharmonicity, the long free paths of sound waves, any electrons' heat and a film's interfaces are left out.", "known_error": "It usually reads low, and it failed its check on films. For about 55 bulk oxide glasses at room temperature, it gave a median 0.8 of the measured value, and 0.65 to 1.1 for eight in ten. About a quarter of those were measured as diffusivities, which we multiplied by our own heat capacities. For 19 oxide and nitride films the median was 0.8 too, but that range was 0.5 to 1.6, and it predicted the changes between one laboratory's films no better than assuming none. In–Zn and In–Ga–Zn oxides read 0.45 to 0.75, and no oxide of Hf or Zr could be checked. Other temperatures are nearly unchecked, and the cold values can be much lower still, as Si₃N₄'s was at 100 K.", "at_300_k_w_per_m_k": 1.43, "along_x_y_and_z_at_300_k_w_per_m_k": [1.26, 1.49, 1.54], "by_temperature_w_per_m_k": {"100 K": 0.526, "150 K": 0.846, "200 K": 1.1, "250 K": 1.29, "300 K": 1.43, "400 K": 1.61, "500 K": 1.72, "600 K": 1.78}}, "dielectric_response": {"method": "Perturbation theory in r²SCAN+rVV10 by our DFT code, on a shifted 2×2×2 mesh, with the ions' part from the harmonic modes at Γ. One soft mode can dominate that part in a cell.", "known_error": "These weren't themselves checked against measurements. In 356 oxide cells both constants were a median 2% above those of a method in VASP, whose static constant erred by about 25% against measured oxides. That one was 1.6 to 1.8 times too high for five of nine films with much La or Zr, and only 0.4 to 0.6 of the four highest measured constants, those of Nb₂O₅, SrTa₂O₆, LaLuO₃ and a bismuth borate.", "electronic_dielectric_constant": 2.94, "static_dielectric_constant": 10.1, "mean_born_charges_e": {"Al": 2.78, "La": 3.9, "O": -1.89}}, "run_times": ["r²SCAN+rVV10 relaxation, perturbation theory with a field and Allen–Feldman sums in our DFT code (100 atoms): 314 s on 16 vCPUs (AMD EPYC)."]}